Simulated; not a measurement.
{"material": "amorphous Ag₁₀Se₉₀", "family": "selector and phase-change alloys", "design": {"base": "Se", "second": "Ag", "second_percent": 10, "third": null, "third_percent": 0, "fourth": null, "fourth_percent": 0}, "nominal_atomic_percent": {"Ag": 10.0, "Se": 90.0}, "method": "One cell of this glass, which learned potentials quenched from the melt and DFT then relaxed. One cell's values scatter about the glass's. The melts were cooled under a load, which was chosen to bring six trial glasses near their measured densities. So fast a quench leaves more disorder than a real glass has, and the composition may really crystallise or unmix. VASP then calculated the cells in r²SCAN+rVV10 at one k-point, without spin. A cell counts as relaxed if no force is over 0.15 eV/Å. A learned potential proposes how the ions follow a strain or a field, and directions in which it slides are pinned. That can leave one cell's modulus a fifth too high. The moduli are Voigt's averages, an upper bound. Neighbours are counted within 0.4 Å of the sum of their covalent radii but not across four-membered rings, and their means are over the atoms. The mean bond length averages each kind of bond's median. The formation energy is from the elements' crystals and molecules, whose runs had their own cutoff and k-meshes, with no correction. The electrons' responses are plain r²SCAN's. The spectrum is of independent electrons on a finer mesh, with the empty bands raised by HSE06's shift. Tauc's line is fitted where α is 100,000 to 400,000 per cm. The index is at 1550 nm, from that spectrum alone. The index leaves out the defects' absorption, below the Tauc gap or under 0.25 eV in r²SCAN. A nearly gapless cell's index can be a fifth from the others'.", "check_against_measurements": {"summary": "Against measurements on chalcogenide films and glasses, this method's mean error, and its root-mean-square error in a change, were: density 3% low and 4% (32 cases, and 1 with no value); Young's modulus 14% low and 20% (32 cases); index 7% high and 11% (18 cases); dielectric constant κ 4% high and 24% (8 cases, and 2 with no value); Tauc gap 22% low and 29% (27 cases). Over amorphous materials of all sorts, they were 1% high and 2% for 50 bond lengths, and 1% high and 13% for 53 coordination numbers. Between like materials the Tauc gap did no better than predicting no change. There were too few cases to judge dielectric constant κ. No formation energy or thermal conductivity was compared.", "properties": {"density": {"bar": "met", "least_change_taken_as_resolved": "10%"}, "Young's modulus": {"bar": "missed, with an error in a change of 20%, against a bar of 13% and 44% for predicting no change", "least_change_taken_as_resolved": "22%"}, "refractive index": {"bar": "missed, with an error in a change of 11%, against a bar of 3.5% and 22% for predicting no change", "least_change_taken_as_resolved": "13%"}, "mean bond length": {"bar": "missed, with an error in a change of 2.7% among films, against a bar of 2% and 22% for predicting no change", "least_change_taken_as_resolved": "4%"}, "mean coordination number": {"bar": "missed, with an error in a change of 13% (15% among films), against a bar of 10% and 69% for predicting no change", "least_change_taken_as_resolved": "17%"}}, "failed": {"Tauc gap, between like materials": "an error in a change of 29%, against a bar of 9% and 24% for predicting no change"}}, "atoms_in_the_cell": {"Ag": 10, "Se": 90}, "density_g_per_cm3": 4.811, "youngs_modulus_gpa": 16.61, "mean_coordination": 2.62, "mean_bond_length_angstrom": 2.485, "formation_energy_ev_per_atom": 0.076, "static_dielectric_constant": 13.759, "refractive_index": 3.013, "tauc_gap_ev": 1.091, "bulk_modulus_gpa": 15.346, "shear_modulus_gpa": 6.294, "electronic_dielectric_constant": 8.575, "hse06_gap_between_levels_at_gamma_ev": 1.39, "failures": [], "structure_from_the_learned_potential": {"cubic_cell_side_angstrom": 14.032, "positions_angstrom": {"Ag": [[2.637, 0.232, 0.699], [10.396, 8.833, 2.759], [5.187, 0.57, 5.533], [1.296, 1.021, 5.453], [4.678, 0.012, 2.703], [7.172, 13.089, 12.958], [4.31, 4.311, 13.342], [7.912, 12.742, 4.681], [2.1, 11.167, 3.58], [6.921, 7.398, 0.958]], "Se": [[6.716, 3.709, 2.071], [5.244, 0.99, 11.748], [6.934, 9.963, 2.139], [13.204, 9.226, 12.707], [10.78, 3.132, 9.925], [4.46, 8.47, 5.549], [11.588, 4.399, 13.05], [7.644, 1.216, 4.671], [0.156, 3.194, 9.265], [14.007, 1.708, 12.171], [0.907, 8.409, 6.454], [12.537, 9.461, 8.835], [0.851, 5.09, 4.036], [6.955, 2.566, 11.115], [4.652, 1.761, 13.88], [13.193, 11.108, 11.284], [8.168, 2.826, 13.056], [5.145, 4.913, 7.488], [6.042, 1.513, 8.091], [10.475, 6.82, 10.781], [3.482, 3.223, 3.666], [8.821, 9.091, 13.914], [9.199, 6.626, 2.254], [0.521, 2.267, 0.371], [3.373, 7.238, 12.894], [3.423, 11.423, 11.746], [2.996, 4.302, 10.922], [6.187, 10.819, 4.449], [0.108, 4.974, 7.763], [11.765, 11.472, 7.946], [4.974, 8.645, 7.846], [9.707, 5.078, 5.522], [2.453, 2.622, 9.365], [0.208, 9.807, 4.755], [1.576, 13.744, 3.201], [2.7, 8.245, 2.517], [3.401, 2.474, 5.907], [11.183, 12.296, 11.686], [9.504, 10.991, 10.636], [1.175, 12.61, 13.289], [6.965, 1.366, 2.43], [13.812, 0.584, 7.54], [11.391, 11.995, 4.496], [12.89, 6.275, 4.585], [10.429, 11.941, 0.757], [9.333, 5.069, 9.765], [2.003, 4.108, 0.639], [9.479, 7.753, 7.594], [8.131, 6.358, 4.312], [13.844, 2.978, 3.586], [2.129, 10.22, 10.205], [0.523, 5.977, 0.472], [0.693, 6.713, 9.258], [12.185, 2.053, 6.478], [9.224, 0.579, 12.675], [11.899, 0.061, 3.598], [1.593, 0.127, 11.566], [7.77, 0.228, 9.079], [5.491, 4.528, 3.859], [7.359, 10.835, 7.717], [2.807, 11.227, 8.041], [5.084, 12.668, 0.37], [6.694, 5.279, 13.399], [6.535, 6.312, 11.257], [8.418, 9.385, 6.234], [12.938, 8.064, 3.17], [13.59, 5.444, 12.459], [8.718, 12.851, 7.435], [13.758, 10.09, 0.769], [2.136, 10.051, 1.093], [5.11, 10.366, 0.764], [10.214, 6.323, 13.058], [4.291, 12.238, 4.634], [7.014, 3.532, 7.183], [10.468, 0.264, 0.685], [5.293, 8.185, 11.962], [4.332, 12.78, 8.859], [9.629, 11.333, 2.969], [7.887, 10.515, 12.29], [13.526, 13.627, 2.01], [11.809, 3.561, 2.551], [2.969, 6.3, 9.636], [10.393, 1.919, 7.946], [11.761, 7.919, 7.169], [13.5, 12.433, 6.619], [4.128, 6.835, 1.139], [2.66, 6.963, 5.74], [5.474, 11.388, 10.356], [10.079, 3.211, 4.121], [6.44, 6.827, 8.221]]}}, "structure_relaxed_by_dft": {"cubic_cell_side_angstrom": 14.137, "positions_angstrom": {"Ag": [[2.653, 0.57, 1.024], [10.458, 9.113, 1.19], [5.356, 0.164, 5.562], [1.423, 0.707, 5.354], [4.661, 13.863, 2.83], [6.292, 13.597, 12.277], [4.585, 4.482, 0.75], [7.606, 13.096, 2.652], [2.939, 11.236, 2.758], [7.786, 8.003, 1.038]], "Se": [[7.261, 4.29, 3.338], [4.651, 1.626, 12.103], [5.935, 9.258, 2.507], [12.921, 9.235, 12.174], [10.874, 2.694, 10.008], [4.992, 8.415, 5.924], [11.533, 4.234, 13.137], [7.77, 0.733, 4.588], [0.117, 3.17, 9.63], [13.785, 1.38, 12.583], [1.227, 8.796, 6.461], [12.783, 9.766, 8.953], [1.042, 5.171, 3.912], [6.768, 2.88, 11.4], [4.778, 1.908, 0.293], [13.277, 11.486, 11.685], [7.969, 2.893, 13.306], [5.346, 4.858, 7.484], [6.126, 1.485, 8.048], [10.641, 6.339, 10.469], [3.74, 2.766, 3.542], [9.177, 8.882, 13.044], [10.055, 6.733, 2.218], [0.337, 2.176, 0.601], [3.269, 7.575, 12.912], [3.544, 11.588, 11.833], [3.223, 4.483, 10.928], [6.601, 10.967, 3.989], [13.939, 4.939, 8.1], [11.88, 11.72, 8.053], [5.305, 8.458, 8.243], [10.105, 5.578, 5.773], [2.423, 2.785, 9.491], [0.303, 9.884, 4.672], [1.557, 13.487, 3.147], [2.155, 8.498, 2.426], [3.547, 2.067, 5.807], [11.308, 12.826, 11.894], [9.579, 11.707, 10.716], [1.707, 12.718, 13.628], [7.264, 2.099, 2.663], [0.013, 0.5, 7.556], [11.301, 12.035, 4.489], [13.382, 6.334, 4.963], [10.628, 12.078, 0.666], [9.536, 4.588, 9.414], [1.812, 4.022, 0.438], [9.603, 8.132, 7.883], [8.904, 7.005, 4.229], [14.079, 3.051, 3.848], [2.299, 10.303, 10.385], [0.34, 5.906, 0.396], [0.597, 6.713, 9.451], [12.499, 1.993, 6.611], [8.679, 0.506, 12.893], [11.966, 13.998, 3.444], [1.445, 0.098, 11.833], [7.879, 0.252, 9.022], [4.816, 4.801, 3.625], [7.364, 11.043, 7.597], [3.006, 11.329, 8.195], [5.836, 12.705, 0.686], [6.853, 5.626, 0.091], [6.423, 6.226, 11.965], [8.551, 9.525, 6.256], [12.794, 8.133, 3.709], [13.473, 5.407, 12.504], [8.621, 13.081, 7.216], [13.013, 8.916, 0.372], [1.107, 9.894, 0.923], [4.755, 10.653, 0.779], [9.987, 5.979, 12.7], [4.546, 11.874, 4.81], [6.972, 3.376, 6.789], [9.58, 0.14, 0.937], [5.41, 8.309, 12.187], [4.28, 13.039, 8.994], [9.812, 11.199, 2.706], [8.177, 10.921, 12.432], [13.594, 13.255, 1.935], [11.999, 3.621, 2.929], [2.928, 6.351, 9.53], [10.688, 1.487, 8.005], [11.898, 8.159, 7.45], [13.568, 12.535, 6.611], [3.776, 7.08, 1.0], [2.937, 7.284, 5.747], [5.726, 11.777, 10.461], [10.369, 3.536, 4.665], [6.57, 6.506, 8.746]]}}, "run_times": ["melt and quench on the learned potential PET-MAD-S 1.6 (with VASP's single points, to correct its pressure), 6 runs (100 atoms): 10,855 to 11,114 s each on 4 vCPUs (AMD EPYC).", "r²SCAN+rVV10 relaxation in VASP, 6 runs (100 atoms): 576 to 2,999 s each on 16 vCPUs (AMD EPYC, Intel Xeon).", "r²SCAN response to a field in VASP, 2 runs (100 atoms): 4,878 to 5,591 s each on 16 vCPUs (AMD EPYC).", "r²SCAN+rVV10 force constants in VASP, 2 runs (100 atoms): 711 to 842 s each on 16 vCPUs (AMD EPYC).", "r²SCAN+rVV10 elastic constants in VASP, 6 runs (100 atoms): 849 to 2,497 s each on 16 vCPUs (AMD EPYC, Intel Xeon).", "HSE06 levels in VASP, 4 runs (100 atoms): 182 to 420 s each on 16 vCPUs (AMD EPYC, Intel Xeon).", "r²SCAN optical spectrum in VASP, 4 runs (100 atoms): 554 to 1,433 s each on 16 vCPUs (AMD EPYC, Intel Xeon).", "r²SCAN response to a field in VASP, with no result, 2 runs: 93 to 112 s each on 16 vCPUs (AMD EPYC)."]}